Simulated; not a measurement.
{"material": "amorphous SiO₂/largely crystalline HfO₂ with an oxide layer of 75% Th and 25% Mo", "family": "dipole layers between amorphous silica and largely crystalline hafnia", "design": {"dopant": "Mo", "codopant": "Th", "share": 75}, "added_cations_1e14_per_cm2": {"Mo": 1.81, "Th": 5.44}, "method": "Learned potentials made this structure. NEP89 quenched the two films, and PET-MAD relaxed them, and then, with every mass set to 25 u, melted the middle of the stack at 5000 K, held it at 3200 K for 4.5 ps, cooled it to 1400 K in 9 ps and then to 100 K, and relaxed it. r²SCAN at 500 eV (PAW, Γ point, dipole correction) then relaxed it for up to 12 steps, towards 0.12 eV/Å. Atoms tagged 0 stayed where the potentials put them, and those tagged 2 moved as one body. The undoped stacks' and crystalline oxides' values were calculated beforehand in the DFT code, with the same PAW files. A threshold shift is the vacuum step of a blank, which is the same stack with a layer of HfO₂, less this stack's.", "check_against_measurements": "This method missed its check: for six elements, differences between mean shifts were 0.32 V off, where 0.25 was allowed and predicting no change gives 0.44. That supports a large change's direction, and not its size. The other quantities are unchecked. No measured shift was compared for Mo. No measured shift was compared for Th.", "limits": "There is no silicon channel, gate metal or fixed charge, and the layer was put at the interface by hand. The potentials have no explicit long-range electrostatics. PET-MAD's energies favour large dipoles more than r²SCAN's do, so it probably exaggerates differences between layers. The slab's free faces can set its gap. The melt's height is fixed by an assumed volume for each oxide, which the added thickness mostly repeats.", "note": "This is one small glass. Its step scatters from glass to glass by 0.6 to 1.2 V, depending on the layer, so only the mean of many is a prediction. A state's shares are as the DFT code divides it among the atoms, and another division would give other shares.", "zero_of_the_shifts": "The blank only adds HfO₂ to HfO₂, which should shift nothing, yet its vacuum step lies 0.26 ± 0.05 V from that of the stack with no layer, for an unknown cause. So the zero of these shifts is unsure by about that much, and those from the blank were mostly more negative than the measured ones.", "threshold_shift_of_all_cells_V": {"mean": -0.302, "standard_error": 0.068, "cells": 125, "mean_from_the_stack_with_no_layer": -0.033}, "r2SCAN": {"vacuum_step_hafnia_less_silica_eV": -1.379, "slab_gap_eV": 2.64, "highest_filled_state_shares": {"Si": 0.0, "O": 0.95, "Hf": 0.02, "Th": 0.03, "Mo": 0.0}, "lowest_empty_state_shares": {"Si": 0.01, "O": 0.37, "Hf": 0.01, "Th": 0.02, "Mo": 0.59}, "threshold_shift_V": 0.131, "largest_force_left_eV_per_angstrom": 0.097, "dopants": {"Mo": {"effective_coordination_number": 4.71, "oxygen_bond_angstrom": 1.847, "share_of_its_oxygens_on_Si": 0.3, "share_of_its_oxygens_on_Hf": 0.2}, "Th": {"effective_coordination_number": 5.8, "oxygen_bond_angstrom": 2.353, "share_of_its_oxygens_on_Si": 0.31, "share_of_its_oxygens_on_Hf": 0.42}}, "Si_O_Si_bridges": 42, "oxygens_on_one_Si": 12, "O_O_bonds": 0}, "structure_from_the_learned_potentials": {"cell_angstrom": [10.5, 10.5, 30.0], "elements": "Si O O O O O O Si O Si O O Si O Si Si O O O O O O O Si O Si Si Si O Si O O Si O Si O O O Si Si O O O O O O Si Si O O O O O O Si Si O O O O O Si Si O O O O Si O Si O Si Hf O O Hf O O Hf Hf Hf O O Hf O O Hf O O O O O O Hf Hf O O Hf O O O O O O O O Hf O O Hf O O Hf Hf O O Hf O O O O O O Hf O Hf O O O Hf O O O Hf Hf Hf Hf O O O O O Hf Hf O O O Th Th O O O O O O Th O Mo Th Th O O O Mo O O O Th O O", "tags": "11101010101011101001100101010110001111101001011000011100110100110100000121111222111222112121221211121112111222122122121122212111121221212121222211111111111111111111111111", "positions_angstrom": [[7.294, 5.36, 9.356], [9.726, 9.105, 14.895], [9.244, 2.586, 15.232], [4.388, 4.452, 6.316], [0.164, 9.06, 12.454], [7.135, 4.186, 6.249], [1.196, 1.506, 11.704], [8.097, 5.47, 6.625], [6.834, 6.746, 10.086], [2.338, 1.19, 6.06], [6.674, 1.642, 9.992], [5.652, 2.505, 7.694], [5.612, 7.799, 9.854], [7.784, 4.567, 10.676], [7.368, 4.514, 12.264], [0.326, 8.301, 8.686], [1.802, 8.33, 9.405], [5.387, 7.601, 8.294], [7.51, 8.94, 7.227], [7.36, 0.376, 12.115], [0.599, 10.153, 16.969], [2.685, 3.723, 8.028], [7.8, 0.941, 7.818], [0.291, 2.696, 11.021], [9.202, 10.196, 5.672], [7.597, 1.81, 11.343], [0.176, 9.542, 6.003], [3.962, 2.928, 16.546], [9.549, 5.746, 5.924], [2.669, 0.821, 11.404], [2.015, 9.144, 18.999], [5.148, 8.707, 6.032], [6.307, 1.23, 8.465], [0.181, 9.492, 7.617], [2.62, 8.094, 10.774], [6.242, 5.681, 12.649], [9.774, 8.452, 9.907], [4.17, 7.595, 10.569], [0.789, 5.768, 12.215], [5.132, 10.328, 6.288], [6.577, 6.779, 15.148], [1.743, 5.409, 6.088], [5.978, 4.854, 8.53], [4.259, 2.38, 18.108], [0.517, 6.892, 7.895], [3.134, 1.581, 9.976], [0.602, 9.406, 13.992], [0.481, 6.482, 6.321], [0.49, 7.967, 5.536], [2.345, 2.781, 5.603], [3.814, 0.568, 5.743], [6.238, 9.231, 10.338], [2.661, 9.643, 11.369], [9.202, 2.194, 11.133], [2.765, 4.144, 6.458], [6.256, 7.944, 6.963], [0.628, 4.204, 11.663], [9.949, 6.562, 11.726], [8.501, 5.274, 8.2], [5.314, 2.908, 15.694], [6.557, 0.323, 5.625], [7.849, 10.387, 6.556], [6.916, 9.346, 11.816], [8.214, 8.437, 12.005], [1.267, 0.123, 5.431], [0.828, 2.732, 9.485], [5.297, 0.058, 7.914], [2.272, 2.344, 8.774], [1.971, 1.234, 7.644], [5.749, 4.013, 7.14], [7.004, 6.656, 6.345], [9.696, 8.139, 11.515], [10.084, 2.18, 24.134], [4.689, 3.757, 20.487], [3.638, 10.33, 16.923], [0.539, 5.678, 20.409], [9.622, 5.718, 18.834], [3.687, 3.929, 24.56], [2.244, 7.428, 23.039], [4.835, 5.677, 24.127], [3.194, 4.051, 19.073], [9.952, 0.434, 20.568], [4.548, 9.036, 18.873], [10.083, 5.679, 24.142], [6.084, 5.678, 22.542], [6.126, 0.427, 24.508], [0.613, 2.158, 20.368], [1.987, 3.887, 20.791], [8.935, 7.431, 24.569], [3.622, 1.049, 12.687], [8.938, 0.436, 24.569], [1.976, 0.454, 20.845], [8.936, 3.928, 24.564], [4.833, 9.175, 24.132], [0.637, 9.182, 20.459], [0.834, 9.173, 22.557], [2.791, 2.081, 15.768], [8.468, 4.022, 19.074], [0.332, 7.394, 16.664], [0.878, 3.931, 24.507], [4.697, 7.436, 20.739], [4.011, 6.004, 14.073], [7.239, 3.882, 20.813], [3.362, 9.176, 22.745], [9.962, 3.9, 20.556], [4.684, 0.572, 20.262], [3.234, 7.39, 19.231], [8.614, 2.181, 22.745], [0.878, 0.43, 24.507], [7.5, 7.43, 23.035], [1.079, 0.422, 14.389], [3.686, 7.428, 24.559], [10.085, 9.179, 24.144], [5.787, 5.656, 20.458], [8.613, 9.182, 22.758], [3.358, 5.678, 22.744], [8.501, 0.418, 19.142], [0.841, 2.178, 22.551], [1.85, 2.056, 18.708], [7.218, 0.448, 20.89], [0.832, 5.682, 22.555], [3.365, 2.177, 22.75], [6.127, 3.934, 24.507], [5.92, 2.167, 20.436], [3.687, 0.426, 24.563], [5.808, 9.191, 20.486], [9.701, 2.203, 18.674], [6.004, 0.04, 15.738], [9.936, 7.432, 20.676], [7.501, 0.431, 23.041], [1.948, 7.406, 20.906], [8.612, 5.681, 22.754], [6.126, 7.424, 24.503], [8.44, 7.385, 19.251], [7.498, 3.931, 23.035], [3.197, 0.335, 18.845], [4.833, 2.178, 24.14], [4.395, 5.678, 19.005], [6.087, 2.184, 22.557], [8.084, 4.038, 17.041], [0.877, 7.43, 24.517], [6.087, 9.174, 22.55], [2.249, 3.927, 23.034], [2.25, 0.427, 23.036], [7.13, 5.755, 18.994], [7.108, 9.224, 18.944], [1.883, 5.724, 18.89], [3.456, 0.032, 14.669], [2.292, 6.288, 15.711], [1.973, 6.813, 11.624], [5.852, 8.547, 12.766], [0.857, 5.726, 13.849], [0.652, 4.271, 16.215], [7.115, 2.048, 18.76], [3.306, 4.376, 16.898], [9.294, 4.972, 15.392], [8.583, 0.25, 17.065], [5.475, 6.982, 13.819], [7.231, 1.904, 16.221], [0.524, 1.938, 16.413], [8.486, 4.747, 13.393], [9.707, 9.091, 18.836], [3.536, 7.368, 17.135], [9.841, 8.883, 16.742], [4.57, 8.36, 14.849], [7.212, 7.488, 20.903], [6.938, 2.93, 12.344], [5.632, 8.702, 16.849], [8.258, 7.912, 17.098], [1.89, 8.538, 14.487]]}, "structure_after_r2SCAN": {"cell_angstrom": [10.5, 10.5, 30.0], "elements": "Si O O O O O O Si O Si O O Si O Si Si O O O O O O O Si O Si Si Si O Si O O Si O Si O O O Si Si O O O O O O Si Si O O O O O O Si Si O O O O O Si Si O O O O Si O Si O Si Hf O O Hf O O Hf Hf Hf O O Hf O O Hf O O O O O O Hf Hf O O Hf O O O O O O O O Hf O O Hf O O Hf Hf O O Hf O O O O O O Hf O Hf O O O Hf O O O Hf Hf Hf Hf O O O O O Hf Hf O O O Th Th O O O O O O Th O Mo Th Th O O O Mo O O O Th O O", "tags": "11101010101011101001100101010110001111101001011000011100110100110100000121111222111222112121221211121112111222122122121122212111121221212121222211111111111111111111111111", "positions_angstrom": [[7.304, 5.334, 9.345], [9.722, 8.925, 14.593], [9.264, 2.437, 14.945], [4.388, 4.452, 6.316], [0.211, 8.975, 12.202], [7.135, 4.186, 6.249], [1.228, 1.457, 11.635], [8.097, 5.47, 6.625], [6.848, 6.716, 10.076], [2.338, 1.19, 6.06], [6.666, 1.595, 10.0], [5.652, 2.505, 7.694], [5.622, 7.769, 9.851], [7.811, 4.472, 10.608], [7.385, 4.438, 12.186], [0.326, 8.301, 8.686], [1.762, 8.378, 9.456], [5.387, 7.601, 8.294], [7.51, 8.94, 7.227], [7.368, 0.302, 12.121], [0.607, 9.902, 16.682], [2.685, 3.723, 8.028], [7.8, 0.941, 7.818], [0.288, 2.624, 10.973], [9.202, 10.196, 5.672], [7.616, 1.726, 11.33], [0.176, 9.542, 6.003], [4.009, 2.716, 16.226], [9.549, 5.746, 5.924], [2.719, 0.822, 11.344], [2.019, 8.876, 18.669], [5.148, 8.707, 6.032], [6.307, 1.23, 8.465], [0.181, 9.492, 7.617], [2.623, 8.07, 10.785], [6.19, 5.543, 12.435], [9.664, 8.409, 9.791], [4.17, 7.564, 10.555], [0.764, 5.704, 12.093], [5.132, 10.328, 6.288], [6.47, 6.542, 14.965], [1.743, 5.409, 6.088], [5.978, 4.854, 8.53], [4.298, 2.159, 17.782], [0.517, 6.892, 7.895], [3.168, 1.581, 9.927], [0.627, 9.266, 13.753], [0.481, 6.482, 6.321], [0.49, 7.967, 5.536], [2.345, 2.781, 5.603], [3.814, 0.568, 5.743], [6.263, 9.198, 10.313], [2.744, 9.619, 11.415], [9.215, 2.094, 11.1], [2.765, 4.144, 6.458], [6.256, 7.944, 6.963], [0.62, 4.133, 11.586], [9.945, 6.479, 11.537], [8.501, 5.274, 8.2], [5.342, 2.669, 15.351], [6.557, 0.323, 5.625], [7.849, 10.387, 6.556], [6.922, 9.27, 11.8], [8.22, 8.357, 11.982], [1.267, 0.123, 5.431], [0.81, 2.688, 9.439], [5.297, 0.058, 7.914], [2.272, 2.344, 8.774], [1.971, 1.234, 7.644], [5.749, 4.013, 7.14], [7.004, 6.656, 6.345], [9.655, 8.054, 11.379], [10.096, 1.911, 23.778], [4.703, 3.488, 20.154], [3.672, 10.093, 16.633], [0.554, 5.404, 20.036], [9.627, 5.418, 18.436], [3.698, 3.66, 24.205], [2.256, 7.158, 22.683], [4.847, 5.408, 23.771], [3.218, 3.797, 18.737], [9.962, 0.167, 20.211], [4.551, 8.794, 18.584], [10.094, 5.41, 23.787], [6.096, 5.409, 22.186], [6.138, 0.158, 24.153], [0.62, 1.894, 20.012], [1.996, 3.632, 20.438], [8.947, 7.161, 24.214], [3.72, 1.114, 12.559], [8.95, 0.167, 24.213], [1.984, 0.187, 20.496], [8.948, 3.659, 24.209], [4.845, 8.906, 23.777], [0.636, 8.914, 20.106], [0.846, 8.904, 22.202], [2.826, 1.863, 15.484], [8.462, 3.726, 18.747], [0.319, 7.136, 16.323], [0.889, 3.662, 24.152], [4.724, 7.177, 20.433], [3.961, 5.743, 13.784], [7.251, 3.608, 20.471], [3.374, 8.907, 22.389], [9.973, 3.636, 20.212], [4.695, 0.323, 19.94], [3.267, 7.139, 18.941], [8.625, 1.911, 22.39], [0.89, 0.16, 24.152], [7.511, 7.16, 22.68], [1.1, 0.27, 14.149], [3.698, 7.158, 24.204], [10.097, 8.91, 23.789], [5.805, 5.391, 20.122], [8.624, 8.912, 22.402], [3.37, 5.409, 22.388], [8.502, 0.157, 18.785], [0.853, 1.909, 22.196], [1.871, 1.799, 18.37], [7.237, 0.178, 20.538], [0.844, 5.413, 22.2], [3.377, 1.907, 22.395], [6.139, 3.665, 24.152], [5.926, 1.901, 20.075], [3.699, 0.156, 24.208], [5.839, 8.935, 20.148], [9.707, 1.935, 18.336], [5.959, -0.215, 15.338], [9.949, 7.149, 20.287], [7.512, 0.161, 22.685], [1.948, 7.136, 20.571], [8.623, 5.412, 22.399], [6.138, 7.155, 24.148], [8.448, 7.1, 18.879], [7.509, 3.662, 22.68], [3.2, 0.076, 18.536], [4.845, 1.908, 23.784], [4.403, 5.421, 18.712], [6.099, 1.915, 22.201], [8.015, 3.753, 16.751], [0.888, 7.161, 24.161], [6.099, 8.904, 22.195], [2.26, 3.658, 22.679], [2.262, 0.157, 22.681], [7.136, 5.49, 18.658], [7.111, 8.953, 18.581], [1.9, 5.478, 18.532], [3.54, -0.166, 14.386], [2.357, 6.119, 15.453], [1.979, 6.741, 11.557], [5.841, 8.461, 12.712], [0.781, 5.667, 13.72], [0.679, 4.049, 15.992], [7.12, 1.761, 18.407], [3.376, 4.169, 16.574], [9.314, 4.902, 15.319], [8.559, -0.03, 16.706], [5.396, 6.782, 13.616], [7.27, 1.665, 15.803], [0.565, 1.762, 16.06], [8.464, 4.775, 13.31], [9.697, 8.833, 18.49], [3.633, 7.126, 16.894], [9.864, 8.654, 16.426], [4.424, 8.083, 14.643], [7.238, 7.233, 20.548], [6.983, 2.853, 12.336], [5.642, 8.478, 16.553], [8.285, 7.594, 16.751], [1.882, 8.373, 14.241]]}, "run_times": ["melt and quench of 2 cells with the learned potential PET-MAD, 64 runs (170 atoms): 2,316 to 6,025 s each on 4 vCPUs (AMD EPYC, Intel Xeon).", "r²SCAN relaxation, 127 runs (170 atoms): 137 to 1,621 s each on 16 vCPUs (AMD EPYC, Intel Xeon).", "HSE06 single point, 4 runs (170 atoms): 528 to 2,302 s each on 16 vCPUs (AMD EPYC, Intel Xeon)."]}